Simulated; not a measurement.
{"formula": "C10H6N2O4S2", "space_group": "P2_1/c", "property": "effective masses", "method": {"name": "r²SCAN+rVV10 without spin–orbit coupling or phonons, as the bare bands' conductivity masses, averaged over each edge's carriers at 300 K", "program": "The DFT code and BoltzTraP2 26.3.1"}, "notes": ["A carrier's mass is the harmonic mean over directions.", "The distance to the next band is the least at one k-point, among the states within 0.1 eV of the edge.", "Values are capped at 50 mₑ. A heavier mass is only rough, and the interpolation's noise can make it far too light.", "Coordinates of k are in the reciprocal axes of the conventional cell."], "caution": "Some of these results are doubtful; see the notes after them.", "structure": {"cell": {"a": 8.638, "b": 5.11, "c": 14.127, "beta": 122.37}, "sites": [["C", "4e", 0.0375, 0.179, 0.0896], ["C", "4e", 0.1024, 0.1615, 0.6927], ["C", "4e", 0.1607, 0.5118, 0.6145], ["C", "4e", 0.3068, 0.009, 0.2362], ["C", "4e", 0.36, 0.1886, 0.8913], ["H", "4e", 0.2681, 0.1974, 0.9222], ["H", "4e", 0.4096, -0.0105, 0.8976], ["H", "4e", 0.4755, 0.1802, 0.4397], ["O", "4e", 0.029, 0.53, 0.2021], ["O", "4e", 0.4352, 0.6377, 0.7901], ["N", "4e", 0.264, 0.2269, 0.2761], ["S", "4e", 0.169, 0.758, 0.5323]], "relaxed_in": "r²SCAN+rVV10", "starting_structure": "a measured one from the Crystallography Open Database"}, "values": {"electron_mass_mₑ": 5.4, "electron_masses_by_direction_mₑ": {"along b": 2.2, "along c": 11, "normal to the bc plane": "over 50"}, "electron_density_of_states_mass_mₑ": 11, "effective_density_of_conduction_states_at_300_K_per_cm3": 8.6e+20, "conduction_bottom_at": "near k = (0, 0.35, 0)", "distance_to_the_next_conduction_band_eV": 0.0, "hole_mass_mₑ": 11, "hole_masses_by_direction_mₑ": {"along b": 4.2, "at 3° from the normal to the bc plane": "over 50", "at 3° from c": "over 50"}, "hole_density_of_states_mass_mₑ": 17, "effective_density_of_valence_states_at_300_K_per_cm3": 1.7e+21, "valence_top_at": "near k = (0.26, 0.37, −0.65)", "distance_to_the_next_valence_band_eV": 0.0}, "ground_state": {"method": "r²SCAN+rVV10", "program": "dft", "energy_above_hull_meV_per_atom": 260, "magnetic_order": "none"}, "notes_on_the_results": {"notes": ["The conduction band comes within 0.02 eV of its bottom at a point near k = (0.46, 0.37, 0.04) too.", "Electrons, whose edge lies at a point near k = (0, 0.35, 0): 2.19 mₑ along b, 10.8 along c and 150 normal to the bc plane, with a harmonic mean of 5.40. Their band comes within 0.02 eV of that edge at a point near k = (0.46, 0.37, 0.04), where the gap counts as direct. Their density-of-states mass, with all bands and valleys, is 10.6 mₑ. At the edge's own wavevector, the next band lies 0.09 eV higher. Among the states within 0.1 eV of the edge, that vertical distance falls to zero.", "The valence band comes within 0.02 eV of its top at a point near k = (0.46, 0.37, 0.04) too.", "Holes, whose edge lies at a point near k = (0.26, 0.37, −0.65): 4.15 mₑ along b, 55 at 3° from the normal to the bc plane and 160 at 3° from c, with a harmonic mean of 11.3. Their band comes within 0.02 eV of that edge at a point near k = (0.46, 0.37, 0.04), where the gap counts as direct. Their density-of-states mass, with all bands and valleys, is 16.5 mₑ. At the edge's own wavevector, the next band lies 0.03 eV lower. Among the states within 0.1 eV of the edge, that vertical distance falls to zero.", "The gap of these bands, 1.05 eV, is well under HSE06's with spin–orbit coupling, 1.82, so their edges may be other states than the real ones, or have other shapes.", "The remaining notes are on the crystal's structure and ground state.", "Its volume ends 7% smaller than in the measured structure from which it began. The calculation leaves out thermal and zero-point expansion.", "In our tests on crystals of molecules, so narrow a gap in r²SCAN+rVV10 was typically 25 to 40% narrower than HSE06's, which may itself be too narrow."], "on_the_method": {"known_error": "We have no test on crystals of molecules or on bands as narrow as its electrons' and holes', whose masses depend strongly on the functional, and whose real carriers often hop as small polarons."}}, "run_times": {"this_property": ["r²SCAN+rVV10 single point with band energies, 6 runs (48 atoms, 24 k-points): from 5 s (bands at 2 k-points) to 64 s (bands at 320 k-points) on 16 vCPUs, summing to 4.1 min.", "BoltzTraP2, band interpolation and Boltzmann transport (48 atoms, 4 bands, 371 irreducible k-points): 3 s on 4 vCPUs (AMD EPYC).", "Together these used 66 vCPU-minutes."]}}